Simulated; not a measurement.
{"formula": "Sc3As2", "space_group": "Pnma", "property": "surface energy and work function", "of": {"face": "(1 0 1)", "termination": "Sc, with Sc at 0.47 Å and ScAs2 at 1.20 Å beneath it as cut"}, "method": {"name": "r²SCAN on a slab", "program": "dft", "known_error": "In our r²SCAN tests on four faces of Fe and Ni, work functions were 0.25 to 1.0 eV too low, and Fe's mean surface energy matched measurement; other magnets' are untested."}, "notes": ["The slab was started in the crystal's magnetic order, and no other was tried at the face.", "The surface stress is rough: in our test on one face of a metal, it went from 0.8 to 1.9 N/m with the mesh and the thickness.", "The cut breaks 24.9 Sc–Sc (3.24 to 3.49 Å) and 17.8 Sc–As (2.77 to 3.24 Å) bonds per nm², for the two new faces together.", "The slab is bare and stoichiometric. A learned potential (PET-OMat) chose its cut and starting positions, from which r²SCAN relaxed it. A reconstruction may have been missed, and no other thickness was tried.", "The remaining notes are on the crystal's structure and ground state.", "A real form can lie above another if it is made at high pressure or temperature. DFT can also misrank two forms, as r²SCAN puts rutile above anatase, and hcp Co above bcc."], "caution": "The crystal's structure or ground state is in some doubt; see the notes after the results.", "values": {"surface_energy_J_per_m2": 1.25, "work_function_eV": 3.07, "tensile_surface_stress_averaged_over_directions_N_per_m": 0.6, "outer_atoms_move_out_from_slab_middle_A": {"Sc": -0.14}}, "structure": {"cell": {"a": 10.419, "b": 3.827, "c": 10.317}, "sites": [["Sc", "4c", 0.0474, 0.25, 0.1333], ["Sc", "4c", 0.2243, 0.25, 0.7972], ["Sc", "4c", 0.3715, 0.25, 0.0635], ["As", "4c", 0.3134, 0.25, 0.4962], ["As", "4c", 0.4864, 0.25, 0.8219]], "relaxed_in": "r²SCAN", "starting_structure": "a measured one from the Crystallography Open Database", "slab": {"atoms": 40, "thickness_A": 14.7, "surface_cell": {"a": 3.83, "b": 14.66, "gamma": 90.0}}}, "ground_state": {"method": "r²SCAN", "program": "dft", "energy_above_hull_meV_per_atom": 9, "magnetic_order": "ferromagnetic", "kind_of_order_is_decided_in_this_method": false}, "notes_on_the_results": {"notes": ["The remaining notes are on the crystal's structure and ground state.", "The crystal lies 9 meV per atom above another structure of this formula, one from the Materials Project in space group Pnma too but with its atoms arranged differently.", "The magnetic order is undecided, since the lowest states are too close to rank with confidence. DFT often gives a metal weak moments that the real one lacks, so this one's may not be real."]}, "run_times": {"this_property": ["The learned potential PET-OMat, first guess at the structure, which DFT may not use (20 atoms): 9 s on 4 vCPUs (AMD EPYC).", "The learned potential PET-OMat, screening and relaxations of candidate slabs, 5 runs: from 33 s (at most 96 atoms, 1 face) to 2.5 min (at most 96 atoms, 12 faces) on 16 vCPUs, summing to 6.6 min.", "r²SCAN relaxation in a fixed cell, 2 runs (spin-polarised, cell with vacuum): 75 s (20 atoms, 40 k-points, 4 steps) and 4.0 min (40 atoms, 30 k-points, 5 steps) on 16 vCPUs.", "r²SCAN single point, 3 runs (spin-polarised): from 83 s (20 atoms, 540 k-points) to 7.0 min (40 atoms, 60 k-points, cell with vacuum) on 16 vCPUs, summing to 12 min.", "r²SCAN single point, 2 runs (20 atoms, 630 k-points, spin-polarised): 4.0 to 8.6 min each on 4 vCPUs.", "r²SCAN single point (40 atoms, 90 k-points, spin-polarised, cell with vacuum): 2.1 min on 16 vCPUs (AMD EPYC).", "r²SCAN relaxation in a fixed cell (40 atoms, 40 k-points, spin-polarised, cell with vacuum, 5 steps): 2.3 min on 16 vCPUs (AMD EPYC).", "Together these used 8.4 vCPU-hours.", "These runs were for 3 cuts of its faces together."]}}